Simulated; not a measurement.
{"formula": "Ba8AgZn2", "space_group": "C2/m", "property": "relaxed structure and formation energy", "method": {"name": "r²SCAN", "program": "dft", "known_error": "On alloys and other crystals with few anions or none in our tests, it missed measured formation enthalpies by 0.05 eV per atom and volumes by 1.5% on average. Its competing phases and elements may have used any of our builds. Put on one zero, their energies agreed within 0.13 meV per atom in nine of ten, but about one magnetic run in fifty ended in another state."}, "notes": ["A learned potential took the relaxation's first steps, and DFT finished it. No distortion of lower symmetry was looked for, except any that an order of spins or orbitals brings, so the crystal may be unstable against one.", "The hull is built from a list of measured and predicted phases of these elements, in the same method. Most of those were relaxed by a learned potential and then loosely by DFT, which in a few left the potential's cell as it was.", "In our tests the cohesive energies of 22 transition metals missed by 0.4 eV per atom on average, and a compound carries its elements' errors in proportion.", "The states at the Fermi level are averaged over about 0.1 eV.", "A label such as Ba1 counts that element's sites, in the structure's order.", "The formation energy is relative to bcc Ba, fcc Ag and hcp Zn.", "Our list of phases has no other structure of this formula, so none was compared.", "r²SCAN can give a metal moments that are too large, or that the real one lacks, and can choose the wrong order."], "caution": "Some of these results are doubtful; see the notes after them.", "values": {"formation_energy_eV_per_atom": -0.08, "energy_above_hull_meV_per_atom": 50, "cohesive_energy_eV_per_atom": 2.09, "band_gap_eV": 0.0, "states_at_fermi_level_per_eV_per_atom": 1.04, "unenhanced_sommerfeld_coefficient_mJ_per_K2_per_mol_of_atoms": 2.44, "density_g_per_cm3": 4.49, "volume_Å3_per_atom": 44.94, "magnetic_order": "ferromagnetic", "kind_of_order_is_decided_in_this_method": false, "net_moment_μB_per_formula_unit": 0.89, "dimensions_of_bonding": 3, "is_polar": false, "nearest_neighbours_Å": {"Ba–Zn": 3.33, "Ba–Ag": 3.55}, "neighbours": {"Ba1": "1 Ag at 3.58 Å, 10 Ba at 4.09 to 4.50 Å and 2 Zn at 4.11 Å", "Ba2": "3 Zn (1 at 3.40 and 2 at 3.63 Å), 1 Ag at 3.63 Å and 7 Ba at 3.95 to 4.35 Å", "Ba3": "3 Zn (1 at 3.33 and 2 at 3.68 Å) and 8 Ba at 3.95 to 4.22 Å", "Ba4": "1 Zn at 3.39 Å, 2 Ag at 3.55 Å and 7 Ba (3 at 4.00, 2 at 4.23 and 2 at 4.50 Å)", "Ag": "8 Ba (4 at 3.55, 2 at 3.58 and 2 at 3.63 Å) [cube]", "Zn": "9 Ba at 3.33 to 4.11 Å"}, "lowest_mixture_of_other_formulas": [{"formula": "Ba2Zn", "space_group": "I4/mmm", "share_of_atoms": 0.545, "formation_energy_eV_per_atom": -0.149, "structure_is_from": "the Materials Project"}, {"formula": "Ba", "share_of_atoms": 0.273}, {"formula": "BaAg", "space_group": "Pnma", "share_of_atoms": 0.182, "formation_energy_eV_per_atom": -0.267, "structure_is_from": "the Materials Project"}], "energy_above_that_mixture_meV_per_atom": 50}, "structure": {"cell": {"a": 21.391, "b": 5.871, "c": 8.076, "beta": 102.93}, "sites": [["Ba", "4i", 0.0915, 0, 0.4289], ["Ba", "4i", 0.167, 0, 0.9712], ["Ba", "4i", 0.2882, 0, 0.6668], ["Ba", "4i", 0.4577, 0, 0.1974], ["Ag", "2a", 0, 0, 0], ["Zn", "4i", 0.3074, 0, 0.269]], "relaxed_in": "r²SCAN", "before_relaxation": {"source": "a calculated one from the Alexandria database", "space_group": "C2/m", "cell": {"a": 21.344, "b": 5.903, "c": 8.212, "beta": 105.7}, "sites": [["Ba", "4i", 0.0932, 0, 0.4402], ["Ba", "4i", 0.1684, 0, 0.9716], ["Ba", "4i", 0.2927, 0, 0.674], ["Ba", "4i", 0.4631, 0, 0.2004], ["Ag", "2a", 0, 0, 0], ["Zn", "4i", 0.3131, 0, 0.2808]]}}, "notes_on_the_results": {"notes": ["The magnetic order is undecided, since no order with opposed spins was tried."]}, "run_times": {"relaxation_and_ground_state": ["The learned potential PET-MAD, first guess at the structure, which DFT may not use (11 atoms): 15 s on 4 vCPUs (AMD EPYC).", "r²SCAN single point, 2 runs (11 atoms): 18 s (72 k-points, light settings) and 44 s (24 k-points, spin-polarised) on 4 vCPUs (AMD EPYC).", "r²SCAN single point, 2 runs (11 atoms, 72 k-points, spin-polarised, light settings): 21 to 25 s each on 16 vCPUs (AMD EPYC).", "r²SCAN relaxation, 4 runs (11 atoms): from 14 s (200 k-points, 2 steps) to 3.1 min (100 k-points, spin-polarised, 10 steps) on 16 vCPUs (AMD EPYC), summing to 4.7 min.", "r²SCAN single point with band energies (11 atoms, 200 k-points, bands at 156 k-points, spin-polarised): 80 s on 16 vCPUs (AMD EPYC).", "Together these used 1.9 vCPU-hours."]}}